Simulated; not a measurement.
{"formula": "SrBr2·H2O", "space_group": "Pnma", "property": "electric field gradients and quadrupole couplings", "method": {"name": "r²SCAN", "program": "dft", "known_error": "In our tests on 74 crystals, 83 quadrupole couplings of various elements lay typically 10% from the measured ones, and within 25% four times in five, though small ones can be far off."}, "notes": ["The gradients are for atoms at rest. Vzz is the tensor's principal value of largest size. A coupling is the size of eQVzz/h, for the isotope's tabulated quadrupole moment Q (Stone, IAEA, INDC(NDS)-0833, 2021). A site's number counts its element's sites in the structure's order.", "Our tests had no ²H. Where water or a CH₃, NH₃ or NH₄ group turns, a measured coupling is an average, and can be far smaller.", "The remaining notes are on the crystal's structure and ground state.", "The gap in r²SCAN is typically 20 to 30% too narrow, by our tests."], "caution": "Some of these results are doubtful; see the notes after them.", "structure": {"cell": {"a": 11.464, "b": 4.31, "c": 9.227}, "sites": [["Sr", "4c", 0.19, 0.25, 0.1141], ["O", "4c", 0.1745, 0.25, 0.6127], ["H", "4c", 0.1188, 0.25, 0.6922], ["H", "4c", 0.126, 0.25, 0.5264], ["Br", "4c", 0.3847, 0.25, 0.848], ["Br", "4c", 0.3985, 0.25, 0.3848]], "relaxed_in": "r²SCAN", "starting_structure": "a calculated one from the Materials Project"}, "values": {"sites": {"Sr": {"Vzz_1e21_V_per_m2": -3.82, "asymmetry": 0.27, "isotope": "87Sr", "quadrupole_coupling_size_MHz": 28.2, "highest_NQR_line_MHz": 4.67}, "O": {"Vzz_1e21_V_per_m2": -13.8, "asymmetry": 0.81, "isotope": "17O", "quadrupole_coupling_size_MHz": 8.57, "highest_NQR_line_MHz": 2.34}, "H1": {"Vzz_1e21_V_per_m2": 3.92, "asymmetry": 0.11, "isotope": "2H", "quadrupole_coupling_size_MHz": 0.271, "highest_NQR_line_MHz": 0.21}, "H2": {"Vzz_1e21_V_per_m2": 3.96, "asymmetry": 0.11, "isotope": "2H", "quadrupole_coupling_size_MHz": 0.274, "highest_NQR_line_MHz": 0.213}, "Br1": {"Vzz_1e21_V_per_m2": -4.86, "asymmetry": 0.07, "Vzz_axis": "at 15° to the line to its nearest atom, an H", "isotope": "79Br", "quadrupole_coupling_size_MHz": 36.3, "highest_NQR_line_MHz": 18.2}, "Br2": {"Vzz_1e21_V_per_m2": 0.66, "asymmetry": 0.11, "Vzz_axis": "at 52° to the line to its nearest atom, an H", "isotope": "79Br", "quadrupole_coupling_size_MHz": 4.92, "highest_NQR_line_MHz": 2.46}}}, "ground_state": {"method": "r²SCAN", "program": "dft", "energy_above_hull_meV_per_atom": 0, "magnetic_order": "none"}, "notes_on_the_results": {"notes": ["By Löwdin's projections, Br1's p orbital along the axis of Vzz holds 1.87 electrons, and the two across it 1.83 each on average; Br2's p orbital along the axis of Vzz holds 1.82 electrons, and the two across it 1.83 each on average. These counts move charge from anions to cations, so they compare only between sites with like neighbours, and to about 0.03 electron. In our tests an imbalance of under 0.2 electron followed the gradient poorly.", "Where the asymmetry is near 1, Vzz's sign and axis say little."]}, "run_times": {"this_property": ["r²SCAN single point with electric field gradients (24 atoms, 80 k-points): 20 s on 4 vCPUs (AMD EPYC).", "r²SCAN single point (24 atoms, 80 k-points): 25 s on 4 vCPUs (AMD EPYC).", "Together these used 3.0 vCPU-minutes."]}}